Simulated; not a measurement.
{"formula": "TiNbMoRh", "space_group": "P4mm", "property": "orbital make-up of the electronic states", "method": {"name": "r²SCAN, with Löwdin's projections of the states", "program": "our DFT code", "known_error": "In our tests on 61 crystals, our DFT code and VASP agreed within 0.05 eV on a centre and 1 point on a share nine times in ten, but another choice of orbitals often changes a share by 10 to 60% of itself, and typically moves a centre by 0.1 eV, or by 0.3 for an early metal's d and 0.7 for a metal's p."}, "notes": ["Our DFT code projects the states on free atoms' orbitals, made orthogonal by Löwdin's method, and our own script averages over energy, so counts and shares are approximate.", "A shell's centre is the mean energy of the middle 80% of its filled states, over all its element's atoms, and its marks are the means around their 10% and 90% points. Its count includes its share of the bonds, so a formally empty shell has one too.", "Energies are from the Fermi level, and states are counted down to −12 eV, or −17 for Ti 3d, Nb 4d and Mo 4d. A shell may have gaps between its marks, so its centre is a mean and needn't be a level. Weight in a distant band can pull a mark far out, and the centre too.", "Densities of states are of both spins, and are converged to about 5%, except beside narrow peaks and in dips. Those at the Fermi level are averaged over about 0.1 eV, so beside a steep edge they take in its tail.", "The rest of the states lies in shells that aren't named, such as most elements' outer s, or in no orbital, as between the atoms. Most metals' empty p shells aren't projected on, so their neighbours' counts and shares take in part of that weight."], "values": {"filled_shells": {"Ti 3d": {"electrons_per_atom": 2.7, "centre_eV": -2.05, "lower_mark_eV": -4.1, "upper_mark_eV": -0.6}, "Nb 4d": {"electrons_per_atom": 4.1, "centre_eV": -2.7, "lower_mark_eV": -4.6, "upper_mark_eV": -0.7}, "Mo 4d": {"electrons_per_atom": 5.4, "centre_eV": -2.09, "lower_mark_eV": -4.0, "upper_mark_eV": -0.6}, "Rh 4d": {"electrons_per_atom": 8.3, "centre_eV": -3.28, "lower_mark_eV": -4.6, "upper_mark_eV": -1.4}}, "states_at_the_fermi_level_per_eV_per_atom": 0.39, "mean_states_per_eV_per_atom_in_ranges_from_the_fermi_level": {"−1.5 to 0 eV": 0.95, "−0.3 to 0 eV": 0.53, "0 to 0.3 eV": 0.54, "0 to 1.5 eV": 0.93}, "shares_at_the_fermi_level_percent": {"Rh 4d": 25, "Nb 4d": 22, "Ti 3d": 22, "Mo 4d": 18, "the rest": 12}, "states_at_the_fermi_level_per_eV_per_atom_of_its_element": {"Ti 3d": 0.34, "Nb 4d": 0.35, "Mo 4d": 0.28, "Rh 4d": 0.4}}, "structure": {"cell": {"a": 3.17, "c": 6.278}, "sites": [["Ti", "1a", 0, 0, 0], ["Nb", "1a", 0, 0, 0.4891], ["Mo", "1b", 0.5, 0.5, 0.2445], ["Rh", "1b", 0.5, 0.5, 0.7515]], "relaxed_in": "r²SCAN", "starting_structure": "a calculated one from the Alexandria database"}, "ground_state": {"method": "r²SCAN", "program": "our DFT code", "energy_above_hull_meV_per_atom": 53, "magnetic_order": "none"}, "notes_on_the_results": {"notes": ["Within 1.5 eV of the Fermi level the density of states, per eV and atom and averaged over about 0.1 eV, is highest (1.40) at −1.25 eV. Within 1.5 eV of the Fermi level it is lowest (0.35) at −0.05 eV."]}, "run_times": {"this_property": ["Our DFT code, r²SCAN single point with density of states (4 atoms, 726 k-points, 4,851-point k-mesh for the density of states): 34 s on 4 vCPUs (AMD EPYC)."]}}